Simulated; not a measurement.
{"formula": "Fe2Cr(PO4)3", "space_group": "R-3c", "property": "altermagnetism and spin splitting", "method": {"name": "r²SCAN+U (U = 2.5 eV on Fe and 1 eV on Cr)", "program": "dft", "known_error": "Its classing of a given order agreed with a second analysis for all 137 antiferromagnets in our tests, and r²SCAN overstated the largest splitting by 40% in the one metal that we set against photoemission (Yang et al., arXiv:2405.12575)."}, "notes": ["In the calculated order, spins are opposed in all of the Cr–Fe pairs at 2.93 Å and in all of the Fe–Fe pairs at 4.14 Å. The real crystal's pattern can be another.", "The remaining notes are on the crystal's structure and ground state.", "In our tests on oxides, the gap in r²SCAN with a U missed measured ones by 0.5 eV on average, and was about as often too wide as too narrow.", "r²SCAN+U can choose the wrong magnetic order, or give one to a crystal that really has none."], "values": {"is_altermagnet": true, "largest_spin_moment_within_a_sphere_μB": 3.97, "wave_type": "g", "mean_splitting_in_the_top_1_eV_of_filled_states_eV": 0.014, "mean_splitting_in_the_bottom_1_eV_of_empty_states_eV": 0.003, "largest_splitting_in_those_filled_states_eV": 0.089, "is_clearly_below_other_sorts_of_order": true, "best_other_order_less_best_altermagnet_meV_per_magnetic_atom": 1.1}, "structure": {"cell": {"a": 8.548, "c": 20.001}, "sites": [["Fe", "12c", 0, 0, 0.1464], ["Cr", "6b", 0, 0, 0], ["P", "18e", 0.2999, 0, 0.25], ["O", "36f", 0.0076, 0.1748, 0.9289], ["O", "36f", 0.0128, 0.2067, 0.3122]], "relaxed_in": "r²SCAN+U (U = 2.5 eV on Fe and 1 eV on Cr)", "starting_structure": "a calculated one from the Materials Project"}, "ground_state": {"method": "r²SCAN+U", "program": "dft", "energy_above_hull_meV_per_atom": 42, "magnetic_order": "antiferromagnetic"}, "notes_on_the_results": {"notes": ["It is an altermagnet, of g-wave type. No translation or inversion takes one spin's atoms to the other's, but a twofold rotation does. So the two spins' bands are split, with a sign that changes across four surfaces through Γ. Of the orders that were searched, the best that isn't an altermagnet lies 1.1 meV per Fe or Cr atom higher. An order that alternates from cell to cell is no altermagnet. For each of the 3 distinct ways to double the cell, the one that is most like this order was also run, with no atom moved from this order's own relaxed structure. The lowest of those, which alternates across the (012) planes, lies 4.8 meV per Fe or Cr atom higher. The energy that is given for the best other order counts the lowest of the doubled cells too.", "The splittings leave out spin–orbit coupling, and are between each band and the same band of the other spin at its k-point. A mean splitting is over a mesh of 251 k-points that is skewed to keep off the planes where symmetry allows no splitting. The largest splitting found in the top 1 eV of the filled states is 0.089 eV, between −0.94 and −0.85 eV from the valence top, at a point near k = (0.2, 0.3, 0.8). Bands are paired in order of energy, which understates a splitting where they cross. Here k is in the reciprocal axes of the conventional cell."]}, "run_times": {"this_property": ["r²SCAN+U single point with band energies (36 atoms, 98 k-points, bands at 125 k-points, spin-polarised): 45 s on 16 vCPUs (AMD EPYC).", "r²SCAN+U single point, 4 runs (spin-polarised): from 14 s (36 atoms, 4×4×4 k-mesh) to 42 s (72 atoms, 32 k-points) on 16 vCPUs (AMD EPYC), summing to 1.7 min.", "Together these used 39 vCPU-minutes."]}}